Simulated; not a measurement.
{"series": "a molecule that passivates one dangling bond and frees an H atom (at H110, a dangling bond on Si, backed by three Si) in a stack of SiO₂ on strained Si₀.₇₅Ge₀.₂₅(001), by the molecule", "what_changes": "the molecule", "about": "These values are gathered from the members' own records, and the series may have further members that aren't given here. A pair of members is compared in the methods that have both. The methods disagree on it if two put it in opposite orders, each by more than any stated margin, and it's otherwise too close to tell if one is within that margin. Signs are counted likewise. A percentage is null where the mean size is within the margin. Agreement between methods doesn't show that they're right.", "quantities": [{"quantity": "the barrier from the start, in eV", "methods_and_checks": ["Plane-wave PAW DFT, with waves that fade out about a cutoff of 510 eV and end at 561, the one k-point (¼, ¼, ¼) and 0.01 eV of Gaussian smearing. A learned potential proposed each route, and r²SCAN and HSE06 each relaxed its ends and its elastic band, unless a member's note says otherwise. The other hybrids are single points on HSE06's path, and the other functionals on r²SCAN's. Each member has its own lowest route, so the partner atoms can differ, as well as what the series changes. A route has a start and an end. Each is this route's own local minimum, with the reactants or the products side by side, and their lowest form can lie well under it. A site alone was relaxed once from the clean stack's structure, with no search for lower forms. Against 10 measured activation energies of H₂'s reaction with dangling bonds and of the H's loss, with zero-point terms, HSE06 was 0.35 eV off on average (16% of their size). That missed our marks, but beat predicting no change between like cases. The others' mean misses were: HISS 0.36 eV (17%), r²SCAN 0.39 eV (18%). At the Si and Ge of a channel, its barriers counted from H₂ in the gas were on average 0.33 eV too low (21%), and its energies to free an H atom 0.48 eV too high (18%). Some of the measured barriers count from H₂ dissolved in the oxide, which could move that first error by 0.1 eV (6%) either way. Those are all in Si, SiGe, SiC or SiO₂, and no other material's, passivant's or step's energy was checked. On SiO₂ on strained Si₀.₇₅Ge₀.₂₅(001): The disorder of so small a cell leaves a built-in field of about 0.5 V/nm in the film, in HSE06, which shifts its levels with depth. The alloy's order has two planes of pure Si and two of half Ge in turn, which a trend with depth will follow. The three planes beside interface 2 have no Ge."], "members": [{"member": "HCl", "note": "In HSE06 the H that is given off ends bonded to Si15, and not as a free atom. In r²SCAN the H that is given off ends bonded to Si7 and Si15, and not as a free atom. The two paths differ in whether Si7–H210 changes, so some of the functionals' spread may come from that.", "HSE06": 0.41, "HISS": 0.56, "LC-ωPBE": 0.7, "r²SCAN": 0.36, "r²SCAN+rVV10": 0.37, "RPBE": 0.25}, {"member": "HF", "note": "In HSE06 the H that is given off ends bonded to Si15, and not as a free atom. In r²SCAN the H that is given off ends bonded to Si7 and Si15, and not as a free atom. In r²SCAN another route's end, with the products placed otherwise, lies 0.14 eV under this one's, so the barrier from there is that much higher. The two paths differ in whether Si7–H210 changes, so some of the functionals' spread may come from that.", "HSE06": 1.09, "HISS": 1.26, "LC-ωPBE": 1.29, "r²SCAN": 1.03, "r²SCAN+rVV10": 1.04, "RPBE": 0.91}, {"member": "H₂", "note": "In HSE06 and r²SCAN the H that is given off ends bonded to Si7 and Si8, and not as a free atom. In HSE06 and r²SCAN the program warned that an end may lie above its minimum, which would make the barrier from it too low. In HSE06 the path dips at least 0.15 eV under its end on that side of the top, so the barrier from that dip is higher. In r²SCAN the path dips at least 0.09 eV under its end on that side of the top, so the barrier from that dip is higher.", "HSE06": 1.09, "HISS": 1.18, "LC-ωPBE": 1.15, "r²SCAN": 1.08, "r²SCAN+rVV10": 1.07, "RPBE": 1.06}, {"member": "H₂O", "note": "In HSE06 and r²SCAN the step between the relaxed ends differs from its name, as Si7–O209 is bonded at both ends. In HSE06 and r²SCAN the H that is given off ends bonded to Si7 and Si15, and not as a free atom. In r²SCAN another route's start, with the reactants placed otherwise, lies 0.08 eV under this one's, so the barrier from there is that much higher.", "HSE06": 0.98, "HISS": 1.05, "LC-ωPBE": 0.91, "r²SCAN": 0.87, "r²SCAN+rVV10": 0.88, "RPBE": 0.91}, {"member": "NH₃", "note": "In HSE06 and r²SCAN the step between the relaxed ends differs from its name, as Si7–N209 is bonded at both ends. In HSE06 the H that is given off ends bonded to Si15, and not as a free atom. In r²SCAN the H that is given off ends bonded to Si7 and Si15, and not as a free atom. In r²SCAN another route's end, with the products placed otherwise, lies 0.19 eV under this one's, so the barrier from there is that much higher. The two paths differ in whether Si7–H212 changes, so some of the functionals' spread may come from that.", "HSE06": 1.8, "HISS": 1.87, "LC-ωPBE": 1.65}], "agreement": {"margin": 0.05, "all methods": {"on_each_member's_sign": {"agree": 5, "disagree": 0}, "on_each_pair's_order": {"agree": 8, "disagree": 1, "too_close_to_tell": 1}}, "HISS against HSE06": {"on_each_member's_sign": {"agree": 5, "disagree": 0}, "on_each_pair's_order": {"agree": 9, "disagree": 0, "too_close_to_tell": 1}, "mean_difference": 0.11, "mean_absolute_difference_as_percent_of_the_mean_size": 10.2, "mean_absolute_difference_in_changes_between_members_as_percent_of_their_mean_size": 9.7}, "LC-ωPBE against HSE06": {"on_each_member's_sign": {"agree": 5, "disagree": 0}, "on_each_pair's_order": {"agree": 9, "disagree": 0, "too_close_to_tell": 1}, "mean_difference": 0.066, "mean_absolute_difference_as_percent_of_the_mean_size": 14.3, "mean_absolute_difference_in_changes_between_members_as_percent_of_their_mean_size": 39.8}, "r²SCAN against HSE06": {"on_each_member's_sign": {"agree": 4, "disagree": 0}, "on_each_pair's_order": {"agree": 5, "disagree": 0, "too_close_to_tell": 1}, "mean_difference": -0.0575, "mean_absolute_difference_as_percent_of_the_mean_size": 6.4, "mean_absolute_difference_in_changes_between_members_as_percent_of_their_mean_size": 14.4}, "r²SCAN+rVV10 against HSE06": {"on_each_member's_sign": {"agree": 4, "disagree": 0}, "on_each_pair's_order": {"agree": 5, "disagree": 0, "too_close_to_tell": 1}, "mean_difference": -0.0525, "mean_absolute_difference_as_percent_of_the_mean_size": 5.9, "mean_absolute_difference_in_changes_between_members_as_percent_of_their_mean_size": 11.6}, "RPBE against HSE06": {"on_each_member's_sign": {"agree": 4, "disagree": 0}, "on_each_pair's_order": {"agree": 4, "disagree": 0, "too_close_to_tell": 2}, "mean_difference": -0.11, "mean_absolute_difference_as_percent_of_the_mean_size": 12.3, "mean_absolute_difference_in_changes_between_members_as_percent_of_their_mean_size": 25.1}}}, {"quantity": "the reverse barrier, in eV", "methods_and_checks": ["Plane-wave PAW DFT, with waves that fade out about a cutoff of 510 eV and end at 561, the one k-point (¼, ¼, ¼) and 0.01 eV of Gaussian smearing. A learned potential proposed each route, and r²SCAN and HSE06 each relaxed its ends and its elastic band, unless a member's note says otherwise. The other hybrids are single points on HSE06's path, and the other functionals on r²SCAN's. Each member has its own lowest route, so the partner atoms can differ, as well as what the series changes. A route has a start and an end. Each is this route's own local minimum, with the reactants or the products side by side, and their lowest form can lie well under it. A site alone was relaxed once from the clean stack's structure, with no search for lower forms. Against 10 measured activation energies of H₂'s reaction with dangling bonds and of the H's loss, with zero-point terms, HSE06 was 0.35 eV off on average (16% of their size). That missed our marks, but beat predicting no change between like cases. The others' mean misses were: HISS 0.36 eV (17%), r²SCAN 0.39 eV (18%). At the Si and Ge of a channel, its barriers counted from H₂ in the gas were on average 0.33 eV too low (21%), and its energies to free an H atom 0.48 eV too high (18%). Some of the measured barriers count from H₂ dissolved in the oxide, which could move that first error by 0.1 eV (6%) either way. Those are all in Si, SiGe, SiC or SiO₂, and no other material's, passivant's or step's energy was checked. On SiO₂ on strained Si₀.₇₅Ge₀.₂₅(001): The disorder of so small a cell leaves a built-in field of about 0.5 V/nm in the film, in HSE06, which shifts its levels with depth. The alloy's order has two planes of pure Si and two of half Ge in turn, which a trend with depth will follow. The three planes beside interface 2 have no Ge."], "members": [{"member": "HCl", "note": "In HSE06 the H that is given off ends bonded to Si15, and not as a free atom. In r²SCAN the H that is given off ends bonded to Si7 and Si15, and not as a free atom. The two paths differ in whether Si7–H210 changes, so some of the functionals' spread may come from that.", "HSE06": 1.19, "HISS": 1.41, "LC-ωPBE": 1.58, "r²SCAN": 1.2, "r²SCAN+rVV10": 1.18, "RPBE": 0.93}, {"member": "HF", "note": "In HSE06 the H that is given off ends bonded to Si15, and not as a free atom. In r²SCAN the H that is given off ends bonded to Si7 and Si15, and not as a free atom. In r²SCAN another route's end, with the products placed otherwise, lies 0.14 eV under this one's, so the barrier from there is that much higher. The two paths differ in whether Si7–H210 changes, so some of the functionals' spread may come from that.", "HSE06": 1.36, "HISS": 1.57, "LC-ωPBE": 1.56, "r²SCAN": 1.41, "r²SCAN+rVV10": 1.38, "RPBE": 1.17}, {"member": "H₂", "note": "In HSE06 and r²SCAN the H that is given off ends bonded to Si7 and Si8, and not as a free atom. In HSE06 and r²SCAN the program warned that an end may lie above its minimum, which would make the barrier from it too low. In HSE06 the path dips at least 0.15 eV under its end on that side of the top, so the barrier from that dip is higher. In r²SCAN the path dips at least 0.09 eV under its end on that side of the top, so the barrier from that dip is higher.", "HSE06": 0.86, "HISS": 0.88, "LC-ωPBE": 0.83, "r²SCAN": 0.87, "r²SCAN+rVV10": 0.86, "RPBE": 0.86}, {"member": "H₂O", "note": "In HSE06 and r²SCAN the step between the relaxed ends differs from its name, as Si7–O209 is bonded at both ends. In HSE06 and r²SCAN the H that is given off ends bonded to Si7 and Si15, and not as a free atom. In r²SCAN another route's start, with the reactants placed otherwise, lies 0.08 eV under this one's, so the barrier from there is that much higher.", "HSE06": 0.92, "HISS": 1.09, "LC-ωPBE": 1.04, "r²SCAN": 0.95, "r²SCAN+rVV10": 0.93, "RPBE": 0.8}, {"member": "NH₃", "note": "In HSE06 and r²SCAN the step between the relaxed ends differs from its name, as Si7–N209 is bonded at both ends. In HSE06 the H that is given off ends bonded to Si15, and not as a free atom. In r²SCAN the H that is given off ends bonded to Si7 and Si15, and not as a free atom. In r²SCAN another route's end, with the products placed otherwise, lies 0.19 eV under this one's, so the barrier from there is that much higher. The two paths differ in whether Si7–H212 changes, so some of the functionals' spread may come from that.", "HSE06": 0.75, "HISS": 0.92, "LC-ωPBE": 0.96, "r²SCAN": 0.76, "r²SCAN+rVV10": 0.75, "RPBE": 0.6}], "agreement": {"margin": 0.05, "all methods": {"on_each_member's_sign": {"agree": 5, "disagree": 0}, "on_each_pair's_order": {"agree": 7, "disagree": 2, "too_close_to_tell": 1}}, "HISS against HSE06": {"on_each_member's_sign": {"agree": 5, "disagree": 0}, "on_each_pair's_order": {"agree": 9, "disagree": 0, "too_close_to_tell": 1}, "mean_difference": 0.158, "mean_absolute_difference_as_percent_of_the_mean_size": 15.6, "mean_absolute_difference_in_changes_between_members_as_percent_of_their_mean_size": 28.4}, "LC-ωPBE against HSE06": {"on_each_member's_sign": {"agree": 5, "disagree": 0}, "on_each_pair's_order": {"agree": 8, "disagree": 1, "too_close_to_tell": 1}, "mean_difference": 0.178, "mean_absolute_difference_as_percent_of_the_mean_size": 18.7, "mean_absolute_difference_in_changes_between_members_as_percent_of_their_mean_size": 60.0}, "r²SCAN against HSE06": {"on_each_member's_sign": {"agree": 5, "disagree": 0}, "on_each_pair's_order": {"agree": 10, "disagree": 0}, "mean_difference": 0.022, "mean_absolute_difference_as_percent_of_the_mean_size": 2.2, "mean_absolute_difference_in_changes_between_members_as_percent_of_their_mean_size": 6.5}, "r²SCAN+rVV10 against HSE06": {"on_each_member's_sign": {"agree": 5, "disagree": 0}, "on_each_pair's_order": {"agree": 10, "disagree": 0}, "mean_difference": 0.004, "mean_absolute_difference_as_percent_of_the_mean_size": 0.8, "mean_absolute_difference_in_changes_between_members_as_percent_of_their_mean_size": 4.5}, "RPBE against HSE06": {"on_each_member's_sign": {"agree": 5, "disagree": 0}, "on_each_pair's_order": {"agree": 9, "disagree": 1}, "mean_difference": -0.144, "mean_absolute_difference_as_percent_of_the_mean_size": 14.2, "mean_absolute_difference_in_changes_between_members_as_percent_of_their_mean_size": 38.1}}}, {"quantity": "the reaction energy, in eV", "methods_and_checks": ["Plane-wave PAW DFT, with waves that fade out about a cutoff of 510 eV and end at 561, the one k-point (¼, ¼, ¼) and 0.01 eV of Gaussian smearing. A learned potential proposed each route, and r²SCAN and HSE06 each relaxed its ends and its elastic band, unless a member's note says otherwise. The other hybrids are single points on HSE06's path, and the other functionals on r²SCAN's. Each member has its own lowest route, so the partner atoms can differ, as well as what the series changes. A route has a start and an end. Each is this route's own local minimum, with the reactants or the products side by side, and their lowest form can lie well under it. A site alone was relaxed once from the clean stack's structure, with no search for lower forms. Against 10 measured activation energies of H₂'s reaction with dangling bonds and of the H's loss, with zero-point terms, HSE06 was 0.35 eV off on average (16% of their size). That missed our marks, but beat predicting no change between like cases. The others' mean misses were: HISS 0.36 eV (17%), r²SCAN 0.39 eV (18%). At the Si and Ge of a channel, its barriers counted from H₂ in the gas were on average 0.33 eV too low (21%), and its energies to free an H atom 0.48 eV too high (18%). Some of the measured barriers count from H₂ dissolved in the oxide, which could move that first error by 0.1 eV (6%) either way. Those are all in Si, SiGe, SiC or SiO₂, and no other material's, passivant's or step's energy was checked. On SiO₂ on strained Si₀.₇₅Ge₀.₂₅(001): The disorder of so small a cell leaves a built-in field of about 0.5 V/nm in the film, in HSE06, which shifts its levels with depth. The alloy's order has two planes of pure Si and two of half Ge in turn, which a trend with depth will follow. The three planes beside interface 2 have no Ge."], "members": [{"member": "HCl", "note": "In HSE06 the H that is given off ends bonded to Si15, and not as a free atom. In r²SCAN the H that is given off ends bonded to Si7 and Si15, and not as a free atom. The two paths differ in whether Si7–H210 changes, so some of the functionals' spread may come from that.", "HSE06": -0.78, "HISS": -0.85, "LC-ωPBE": -0.88, "r²SCAN": -0.83, "r²SCAN+rVV10": -0.81, "RPBE": -0.68}, {"member": "HF", "note": "In HSE06 the H that is given off ends bonded to Si15, and not as a free atom. In r²SCAN the H that is given off ends bonded to Si7 and Si15, and not as a free atom. In r²SCAN another route's end, with the products placed otherwise, lies 0.14 eV under this one's, so the barrier from there is that much higher. The two paths differ in whether Si7–H210 changes, so some of the functionals' spread may come from that.", "HSE06": -0.27, "HISS": -0.32, "LC-ωPBE": -0.27, "r²SCAN": -0.37, "r²SCAN+rVV10": -0.34, "RPBE": -0.26}, {"member": "H₂", "note": "In HSE06 and r²SCAN the H that is given off ends bonded to Si7 and Si8, and not as a free atom. In HSE06 and r²SCAN the program warned that an end may lie above its minimum, which would make the barrier from it too low. In HSE06 the path dips at least 0.15 eV under its end on that side of the top, so the barrier from that dip is higher. In r²SCAN the path dips at least 0.09 eV under its end on that side of the top, so the barrier from that dip is higher.", "HSE06": 0.23, "HISS": 0.3, "LC-ωPBE": 0.32, "r²SCAN": 0.21, "r²SCAN+rVV10": 0.22, "RPBE": 0.2}, {"member": "H₂O", "note": "In HSE06 and r²SCAN the step between the relaxed ends differs from its name, as Si7–O209 is bonded at both ends. In HSE06 and r²SCAN the H that is given off ends bonded to Si7 and Si15, and not as a free atom. In r²SCAN another route's start, with the reactants placed otherwise, lies 0.08 eV under this one's, so the barrier from there is that much higher.", "HSE06": 0.06, "HISS": -0.05, "LC-ωPBE": -0.13, "r²SCAN": -0.08, "r²SCAN+rVV10": -0.05, "RPBE": 0.11}, {"member": "NH₃", "note": "In HSE06 and r²SCAN the step between the relaxed ends differs from its name, as Si7–N209 is bonded at both ends. In HSE06 the H that is given off ends bonded to Si15, and not as a free atom. In r²SCAN the H that is given off ends bonded to Si7 and Si15, and not as a free atom. In r²SCAN another route's end, with the products placed otherwise, lies 0.19 eV under this one's, so the barrier from there is that much higher. The two paths differ in whether Si7–H212 changes, so some of the functionals' spread may come from that.", "HSE06": 1.06, "HISS": 0.95, "LC-ωPBE": 0.69}], "agreement": {"margin": 0.05, "all methods": {"on_each_member's_sign": {"agree": 4, "disagree": 1}, "on_each_pair's_order": {"agree": 10, "disagree": 0}}, "HISS against HSE06": {"on_each_member's_sign": {"agree": 4, "disagree": 0, "too_close_to_tell": 1}, "on_each_pair's_order": {"agree": 10, "disagree": 0}, "mean_difference": -0.054, "mean_absolute_difference_as_percent_of_the_mean_size": 17.1, "mean_absolute_difference_in_changes_between_members_as_percent_of_their_mean_size": 10.0}, "LC-ωPBE against HSE06": {"on_each_member's_sign": {"agree": 4, "disagree": 1}, "on_each_pair's_order": {"agree": 10, "disagree": 0}, "mean_difference": -0.114, "mean_absolute_difference_as_percent_of_the_mean_size": 31.3, "mean_absolute_difference_in_changes_between_members_as_percent_of_their_mean_size": 26.6}, "r²SCAN against HSE06": {"on_each_member's_sign": {"agree": 3, "disagree": 1}, "on_each_pair's_order": {"agree": 6, "disagree": 0}, "mean_difference": -0.0775, "mean_absolute_difference_as_percent_of_the_mean_size": 23.1, "mean_absolute_difference_in_changes_between_members_as_percent_of_their_mean_size": 12.2}, "r²SCAN+rVV10 against HSE06": {"on_each_member's_sign": {"agree": 3, "disagree": 0, "too_close_to_tell": 1}, "on_each_pair's_order": {"agree": 6, "disagree": 0}, "mean_difference": -0.055, "mean_absolute_difference_as_percent_of_the_mean_size": 16.4, "mean_absolute_difference_in_changes_between_members_as_percent_of_their_mean_size": 10.1}, "RPBE against HSE06": {"on_each_member's_sign": {"agree": 4, "disagree": 0}, "on_each_pair's_order": {"agree": 6, "disagree": 0}, "mean_difference": 0.0325, "mean_absolute_difference_as_percent_of_the_mean_size": 14.2, "mean_absolute_difference_in_changes_between_members_as_percent_of_their_mean_size": 12.8}}}, {"quantity": "the top's height over the separated reactants, with the site neutral, any molecule in the gas and any carrier at the band edge of Si₀.₇₅Ge₀.₂₅, in eV", "methods_and_checks": ["Plane-wave PAW DFT, with waves that fade out about a cutoff of 510 eV and end at 561, the one k-point (¼, ¼, ¼) and 0.01 eV of Gaussian smearing. A learned potential proposed each route, and r²SCAN and HSE06 each relaxed its ends and its elastic band, unless a member's note says otherwise. The other hybrids are single points on HSE06's path, and the other functionals on r²SCAN's. Each member has its own lowest route, so the partner atoms can differ, as well as what the series changes. A route has a start and an end. Each is this route's own local minimum, with the reactants or the products side by side, and their lowest form can lie well under it. A site alone was relaxed once from the clean stack's structure, with no search for lower forms. Against 10 measured activation energies of H₂'s reaction with dangling bonds and of the H's loss, with zero-point terms, HSE06 was 0.35 eV off on average (16% of their size). That missed our marks, but beat predicting no change between like cases. The others' mean misses were: HISS 0.36 eV (17%), r²SCAN 0.39 eV (18%). At the Si and Ge of a channel, its barriers counted from H₂ in the gas were on average 0.33 eV too low (21%), and its energies to free an H atom 0.48 eV too high (18%). Some of the measured barriers count from H₂ dissolved in the oxide, which could move that first error by 0.1 eV (6%) either way. Those are all in Si, SiGe, SiC or SiO₂, and no other material's, passivant's or step's energy was checked. On SiO₂ on strained Si₀.₇₅Ge₀.₂₅(001): The disorder of so small a cell leaves a built-in field of about 0.5 V/nm in the film, in HSE06, which shifts its levels with depth. The alloy's order has two planes of pure Si and two of half Ge in turn, which a trend with depth will follow. The three planes beside interface 2 have no Ge."], "members": [{"member": "HCl", "note": "In HSE06 the H that is given off ends bonded to Si15, and not as a free atom. In r²SCAN the H that is given off ends bonded to Si7 and Si15, and not as a free atom. The two paths differ in whether Si7–H210 changes, so some of the functionals' spread may come from that.", "HSE06": 1.67, "HISS": 1.82, "LC-ωPBE": 2.1, "r²SCAN": 1.42, "r²SCAN+rVV10": 1.14, "RPBE": 2.05}, {"member": "HF", "note": "In HSE06 the H that is given off ends bonded to Si15, and not as a free atom. In r²SCAN the H that is given off ends bonded to Si7 and Si15, and not as a free atom. In r²SCAN another route's end, with the products placed otherwise, lies 0.14 eV under this one's, so the barrier from there is that much higher. The two paths differ in whether Si7–H210 changes, so some of the functionals' spread may come from that.", "HSE06": 1.13, "HISS": 1.26, "LC-ωPBE": 1.34, "r²SCAN": 0.9, "r²SCAN+rVV10": 0.76, "RPBE": 1.29}, {"member": "H₂", "note": "In HSE06 and r²SCAN the H that is given off ends bonded to Si7 and Si8, and not as a free atom. In HSE06 and r²SCAN the program warned that an end may lie above its minimum, which would make the barrier from it too low. In HSE06 the path dips at least 0.15 eV under its end on that side of the top, so the barrier from that dip is higher. In r²SCAN the path dips at least 0.09 eV under its end on that side of the top, so the barrier from that dip is higher.", "HSE06": 1.39, "HISS": 1.43, "LC-ωPBE": 1.45, "r²SCAN": 1.33, "r²SCAN+rVV10": 1.23, "RPBE": 1.62}, {"member": "H₂O", "note": "In HSE06 and r²SCAN the step between the relaxed ends differs from its name, as Si7–O209 is bonded at both ends. In HSE06 and r²SCAN the H that is given off ends bonded to Si7 and Si15, and not as a free atom. In r²SCAN another route's start, with the reactants placed otherwise, lies 0.08 eV under this one's, so the barrier from there is that much higher.", "HSE06": 1.05, "HISS": 1.17, "LC-ωPBE": 1.27, "r²SCAN": 0.78, "r²SCAN+rVV10": 0.58, "RPBE": 1.32}, {"member": "NH₃", "note": "In HSE06 and r²SCAN the step between the relaxed ends differs from its name, as Si7–N209 is bonded at both ends. In HSE06 the H that is given off ends bonded to Si15, and not as a free atom. In r²SCAN the H that is given off ends bonded to Si7 and Si15, and not as a free atom. In r²SCAN another route's end, with the products placed otherwise, lies 0.19 eV under this one's, so the barrier from there is that much higher. The two paths differ in whether Si7–H212 changes, so some of the functionals' spread may come from that.", "HSE06": 1.42, "HISS": 1.53, "LC-ωPBE": 1.64, "r²SCAN": 1.16, "r²SCAN+rVV10": 0.92, "RPBE": 1.8}], "agreement": {"margin": 0.05, "all methods": {"on_each_member's_sign": {"agree": 5, "disagree": 0}, "on_each_pair's_order": {"agree": 7, "disagree": 2, "too_close_to_tell": 1}}, "HISS against HSE06": {"on_each_member's_sign": {"agree": 5, "disagree": 0}, "on_each_pair's_order": {"agree": 9, "disagree": 0, "too_close_to_tell": 1}, "mean_difference": 0.11, "mean_absolute_difference_as_percent_of_the_mean_size": 8.3, "mean_absolute_difference_in_changes_between_members_as_percent_of_their_mean_size": 15.7}, "LC-ωPBE against HSE06": {"on_each_member's_sign": {"agree": 5, "disagree": 0}, "on_each_pair's_order": {"agree": 9, "disagree": 0, "too_close_to_tell": 1}, "mean_difference": 0.228, "mean_absolute_difference_as_percent_of_the_mean_size": 17.1, "mean_absolute_difference_in_changes_between_members_as_percent_of_their_mean_size": 49.0}, "r²SCAN against HSE06": {"on_each_member's_sign": {"agree": 5, "disagree": 0}, "on_each_pair's_order": {"agree": 9, "disagree": 0, "too_close_to_tell": 1}, "mean_difference": -0.214, "mean_absolute_difference_as_percent_of_the_mean_size": 16.1, "mean_absolute_difference_in_changes_between_members_as_percent_of_their_mean_size": 29.4}, "r²SCAN+rVV10 against HSE06": {"on_each_member's_sign": {"agree": 5, "disagree": 0}, "on_each_pair's_order": {"agree": 8, "disagree": 1, "too_close_to_tell": 1}, "mean_difference": -0.406, "mean_absolute_difference_as_percent_of_the_mean_size": 30.5, "mean_absolute_difference_in_changes_between_members_as_percent_of_their_mean_size": 56.9}, "RPBE against HSE06": {"on_each_member's_sign": {"agree": 5, "disagree": 0}, "on_each_pair's_order": {"agree": 8, "disagree": 0, "too_close_to_tell": 2}, "mean_difference": 0.284, "mean_absolute_difference_as_percent_of_the_mean_size": 21.3, "mean_absolute_difference_in_changes_between_members_as_percent_of_their_mean_size": 38.6}}}, {"quantity": "the reaction energy between the separated reactants and products, in eV", "methods_and_checks": ["Plane-wave PAW DFT, with waves that fade out about a cutoff of 510 eV and end at 561, the one k-point (¼, ¼, ¼) and 0.01 eV of Gaussian smearing. A learned potential proposed each route, and r²SCAN and HSE06 each relaxed its ends and its elastic band, unless a member's note says otherwise. The other hybrids are single points on HSE06's path, and the other functionals on r²SCAN's. Each member has its own lowest route, so the partner atoms can differ, as well as what the series changes. A route has a start and an end. Each is this route's own local minimum, with the reactants or the products side by side, and their lowest form can lie well under it. A site alone was relaxed once from the clean stack's structure, with no search for lower forms. Against 10 measured activation energies of H₂'s reaction with dangling bonds and of the H's loss, with zero-point terms, HSE06 was 0.35 eV off on average (16% of their size). That missed our marks, but beat predicting no change between like cases. The others' mean misses were: HISS 0.36 eV (17%), r²SCAN 0.39 eV (18%). At the Si and Ge of a channel, its barriers counted from H₂ in the gas were on average 0.33 eV too low (21%), and its energies to free an H atom 0.48 eV too high (18%). Some of the measured barriers count from H₂ dissolved in the oxide, which could move that first error by 0.1 eV (6%) either way. Those are all in Si, SiGe, SiC or SiO₂, and no other material's, passivant's or step's energy was checked. On SiO₂ on strained Si₀.₇₅Ge₀.₂₅(001): The disorder of so small a cell leaves a built-in field of about 0.5 V/nm in the film, in HSE06, which shifts its levels with depth. The alloy's order has two planes of pure Si and two of half Ge in turn, which a trend with depth will follow. The three planes beside interface 2 have no Ge."], "members": [{"member": "HCl", "note": "In HSE06 the H that is given off ends bonded to Si15, and not as a free atom. In r²SCAN the H that is given off ends bonded to Si7 and Si15, and not as a free atom. The two paths differ in whether Si7–H210 changes, so some of the functionals' spread may come from that.", "HSE06": 1.26, "HISS": 1.14, "LC-ωPBE": 1.13, "r²SCAN": 1.15, "r²SCAN+rVV10": 0.93, "RPBE": 1.78}, {"member": "HF", "note": "In HSE06 the H that is given off ends bonded to Si15, and not as a free atom. In r²SCAN the H that is given off ends bonded to Si7 and Si15, and not as a free atom. In r²SCAN another route's end, with the products placed otherwise, lies 0.14 eV under this one's, so the barrier from there is that much higher. The two paths differ in whether Si7–H210 changes, so some of the functionals' spread may come from that.", "HSE06": 0.45, "HISS": 0.34, "LC-ωPBE": 0.28, "r²SCAN": 0.35, "r²SCAN+rVV10": 0.27, "RPBE": 0.73}, {"member": "H₂", "note": "In HSE06 and r²SCAN the H that is given off ends bonded to Si7 and Si8, and not as a free atom. In HSE06 and r²SCAN the program warned that an end may lie above its minimum, which would make the barrier from it too low. In HSE06 the path dips at least 0.15 eV under its end on that side of the top, so the barrier from that dip is higher. In r²SCAN the path dips at least 0.09 eV under its end on that side of the top, so the barrier from that dip is higher.", "HSE06": 1.17, "HISS": 1.1, "LC-ωPBE": 1.03, "r²SCAN": 1.29, "r²SCAN+rVV10": 1.26, "RPBE": 1.41}], "agreement": {"margin": 0.05, "all methods": {"on_each_member's_sign": {"agree": 3, "disagree": 0}, "on_each_pair's_order": {"agree": 2, "disagree": 1}}, "HISS against HSE06": {"on_each_member's_sign": {"agree": 3, "disagree": 0}, "on_each_pair's_order": {"agree": 2, "disagree": 0, "too_close_to_tell": 1}, "mean_difference": -0.1, "mean_absolute_difference_as_percent_of_the_mean_size": 10.4, "mean_absolute_difference_in_changes_between_members_as_percent_of_their_mean_size": 6.2}, "LC-ωPBE against HSE06": {"on_each_member's_sign": {"agree": 3, "disagree": 0}, "on_each_pair's_order": {"agree": 3, "disagree": 0}, "mean_difference": -0.147, "mean_absolute_difference_as_percent_of_the_mean_size": 15.3, "mean_absolute_difference_in_changes_between_members_as_percent_of_their_mean_size": 4.9}, "r²SCAN against HSE06": {"on_each_member's_sign": {"agree": 3, "disagree": 0}, "on_each_pair's_order": {"agree": 2, "disagree": 1}, "mean_difference": -0.03, "mean_absolute_difference_as_percent_of_the_mean_size": 11.5, "mean_absolute_difference_in_changes_between_members_as_percent_of_their_mean_size": 28.4}, "r²SCAN+rVV10 against HSE06": {"on_each_member's_sign": {"agree": 3, "disagree": 0}, "on_each_pair's_order": {"agree": 2, "disagree": 1}, "mean_difference": -0.14, "mean_absolute_difference_as_percent_of_the_mean_size": 20.8, "mean_absolute_difference_in_changes_between_members_as_percent_of_their_mean_size": 51.9}, "RPBE against HSE06": {"on_each_member's_sign": {"agree": 3, "disagree": 0}, "on_each_pair's_order": {"agree": 3, "disagree": 0}, "mean_difference": 0.347, "mean_absolute_difference_as_percent_of_the_mean_size": 36.1, "mean_absolute_difference_in_changes_between_members_as_percent_of_their_mean_size": 34.6}}}]}